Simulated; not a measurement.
{"formula": "FeOsTe4", "space_group": "P2/m", "property": "relaxed structure and formation energy", "method": {"name": "r²SCAN", "program": "our DFT code", "known_error": "On compounds other than oxides and halides in our tests, it missed measured formation enthalpies by 0.06 eV per atom and volumes by 1.6% on average. Its competing phases and elements may have used any of our builds. Put on one zero, their energies agreed within 0.13 meV per atom in nine of ten, but about one magnetic run in fifty ended in another state."}, "notes": ["A learned potential took the relaxation's first steps, and DFT finished it. No distortion of lower symmetry was looked for, except any that an order of spins or orbitals brings, so the crystal may be unstable against one.", "The values with spin–orbit coupling rest on a further run, with no atom moved. All the others leave it out. In our tests on six compounds, our DFT code and VASP differed by 0.01 eV per atom on average in the coupling's effect on the formation energy.", "The hull is built from a list of measured and predicted phases of these elements, in the same method. Most of those were relaxed by a learned potential and then loosely by DFT, which in a few left the potential's cell as it was.", "In our tests the cohesive energies of 22 transition metals missed by 0.4 eV per atom on average, and a compound carries its elements' errors in proportion.", "A label such as Te1 counts that element's sites, in the structure's order.", "Our list of phases has no other structure of this formula, so none was compared."], "caution": "Some of these results are doubtful; see the notes after them.", "structure": {"cell": {"a": 5.296, "b": 3.983, "c": 6.346, "beta": 89.8}, "sites": [["Fe", "1a", 0, 0, 0], ["Os", "1h", 0.5, 0.5, 0.5], ["Te", "2m", 0.2177, 0, 0.6396], ["Te", "2n", 0.2722, 0.5, 0.1306]], "relaxed_in": "r²SCAN", "before_relaxation": {"source": "a calculated one from the Open Quantum Materials Database", "space_group": "P2/m", "cell": {"a": 5.309, "b": 3.999, "c": 6.357, "beta": 90.01}, "sites": [["Fe", "1a", 0, 0, 0], ["Os", "1h", 0.5, 0.5, 0.5], ["Te", "2m", 0.219, 0, 0.6412], ["Te", "2n", 0.2689, 0.5, 0.1308]]}}, "values": {"formation_energy_eV_per_atom": -0.095, "energy_above_hull_meV_per_atom": 23, "cohesive_energy_eV_per_atom": 3.74, "band_gap_eV": 0.55, "gap_is_direct": false, "least_direct_gap_eV": 1.01, "density_g_per_cm3": 9.39, "volume_Å3_per_atom": 22.3, "magnetic_order": "none", "formation_energy_with_spin_orbit_eV_per_atom": -0.083, "band_gap_with_spin_orbit_eV": 0.52, "least_direct_gap_with_spin_orbit_eV": 1.04, "dimensions_of_bonding": 3, "is_polar": false, "nearest_neighbours_Å": {"Fe–Te": 2.56, "Os–Te": 2.64}, "neighbours": {"Fe": "6 Te (2 at 2.56 and 4 at 2.60 Å) [FeTe₆ octahedron, angles 80 to 100°]", "Os": "6 Te at 2.64 Å [OsTe₆ octahedron, angles 82 to 98°]", "Te1": "1 Fe at 2.56 Å, 2 Os at 2.64 Å and 1 Te at 2.91 Å", "Te2": "2 Fe at 2.60 Å, 1 Os at 2.64 Å and 1 Te at 2.92 Å"}, "shortest_distances_of_other_pairs_Å": {"Fe–Fe": 3.98, "Os–Os": 3.98}, "lowest_mixture_of_other_formulas": [{"formula": "OsTe2", "space_group": "Pnnm", "share_of_atoms": 0.5, "formation_energy_eV_per_atom": -0.146, "structure_is_by_analogy": true}, {"formula": "FeTe", "space_group": "Cmme", "share_of_atoms": 0.333, "formation_energy_eV_per_atom": -0.134, "structure_is_from": "the Materials Project"}, {"formula": "Te", "share_of_atoms": 0.167}], "energy_above_that_mixture_meV_per_atom": 23}, "notes_on_the_results": {"notes": ["With a gap as narrow as this crystal's, r²SCAN can put the wrong valley lowest, as it does in Ge.", "Through its 6 Te, Fe shares edges with 2 Fe, and corners with 8 Os. Through its 6 Te, Os shares edges with 2 Os, and corners with 8 Fe.", "The formation energy is relative to ferromagnetic bcc Fe, hcp Os and trigonal Te.", "The OsTe₂ in the mixture lies 15 meV per atom below a measured form, which is in space group Pa-3 (COD 8104490).", "This is the lowest state found from six collinear starts. With the two compared states relaxed and with the full k-points, this state lies 184 meV per Fe below parallel spins.", "The band gap is indirect, from a point near k = (0.33, 0, 0.07) to the zone-boundary point k = (0, 0.5, 0.5). The least direct gap lies at a point near k = (0.07, 0, 0.31). Here k is in the reciprocal axes of the conventional cell.", "Without spin–orbit coupling, a narrow gap in r²SCAN of a compound of Sb, Te, Hg or Tl can be too wide as well as too narrow."]}, "run_times": {"relaxation_and_ground_state": ["The learned potential PET-OMat, first guess at the structure, which DFT may not use (6 atoms): 8 s on 4 vCPUs (AMD EPYC).", "Our DFT code, r²SCAN single point, 10 runs (6 atoms): from 5 s (90 k-points, light settings) to 24 s (224 k-points, spin-polarised, light settings) on 4 vCPUs (Intel Xeon), summing to 2.8 min.", "Our DFT code, r²SCAN single point, 4 runs (spin-polarised): from 15 s (12 atoms, 120 k-points, light settings) to 42 s (6 atoms, 630 k-points) on 16 vCPUs (Intel Xeon), summing to 95 s.", "Our DFT code, r²SCAN relaxation (6 atoms, 144 k-points, 7 steps): 21 s on 4 vCPUs (Intel Xeon).", "Our DFT code, r²SCAN relaxation (6 atoms, 240 k-points, spin-polarised, 7 steps): 37 s on 16 vCPUs (Intel Xeon).", "Our DFT code, r²SCAN single point with band energies (6 atoms, 160 k-points, bands at 259 k-points): 12 s on 16 vCPUs (Intel Xeon).", "Our DFT code, r²SCAN single point with band energies (6 atoms, 160 k-points, bands at 34 k-points): 12 s on 4 vCPUs (Intel Xeon).", "Our DFT code, r²SCAN+SOC single point with band energies (6 atoms, 90 k-points, bands at 14 k-points): 11 s on 16 vCPUs (Intel Xeon).", "Together these used 55 vCPU-minutes."]}}